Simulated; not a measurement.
{"material": "amorphous SiO₂/largely crystalline HfO₂ with an oxide layer of 75% Na and 25% Ti", "family": "dipole layers between amorphous silica and largely crystalline hafnia", "design": {"dopant": "Ti", "codopant": "Na", "share": 75}, "added_cations_1e14_per_cm2": {"Na": 5.44, "Ti": 1.81}, "method": "Learned potentials made this structure. NEP89 quenched the two films, and PET-MAD relaxed them, and then, with every mass set to 25 u, melted the middle of the stack at 5000 K, held it at 3200 K for 4.5 ps, cooled it to 1400 K in 9 ps and then to 100 K, and relaxed it. r²SCAN at 500 eV (PAW, Γ point, dipole correction) then relaxed it for up to 12 steps, towards 0.12 eV/Å. Atoms tagged 0 stayed where the potentials put them, and those tagged 2 moved as one body. The undoped stacks' and crystalline oxides' values were calculated beforehand in the DFT code, with the same PAW files. A threshold shift is the vacuum step of a blank, which is the same stack with a layer of HfO₂, less this stack's.", "check_against_measurements": "This method missed its check: for six elements, differences between mean shifts were 0.32 V off, where 0.25 was allowed and predicting no change gives 0.44. That supports a large change's direction, and not its size. The other quantities are unchecked. No measured shift was compared for Na. Measured with Ti alone, in other stacks: about +0.25 V for 1 nm of its oxide (Maeng et al., Applied Physics Letters 96, 082905, 2010).", "limits": "There is no silicon channel, gate metal or fixed charge, and the layer was put at the interface by hand. The potentials have no explicit long-range electrostatics. PET-MAD's energies favour large dipoles more than r²SCAN's do, so it probably exaggerates differences between layers. The slab's free faces can set its gap. The melt's height is fixed by an assumed volume for each oxide, which the added thickness mostly repeats.", "note": "This is one small glass. Its step scatters from glass to glass by 0.6 to 1.2 V, depending on the layer, so only the mean of many is a prediction. A state's shares are as the DFT code divides it among the atoms, and another division would give other shares.", "zero_of_the_shifts": "The blank only adds HfO₂ to HfO₂, which should shift nothing, yet its vacuum step lies 0.26 ± 0.05 V from that of the stack with no layer, for an unknown cause. So the zero of these shifts is unsure by about that much, and those from the blank were mostly more negative than the measured ones.", "threshold_shift_of_all_cells_V": {"mean": -1.309, "standard_error": 0.075, "cells": 128, "mean_from_the_stack_with_no_layer": -1.045}, "r2SCAN": {"vacuum_step_hafnia_less_silica_eV": 0.333, "slab_gap_eV": 3.016, "highest_filled_state_shares": {"O": 0.95, "Si": 0.0, "Hf": 0.05, "Na": 0.0, "Ti": 0.0}, "lowest_empty_state_shares": {"O": 0.21, "Si": 0.02, "Hf": 0.02, "Na": 0.0, "Ti": 0.75}, "threshold_shift_V": -1.599, "largest_force_left_eV_per_angstrom": 0.428, "dopants": {"Na": {"effective_coordination_number": 4.32, "oxygen_bond_angstrom": 2.36, "share_of_its_oxygens_on_Si": 0.52, "share_of_its_oxygens_on_Hf": 0.67}, "Ti": {"effective_coordination_number": 4.54, "oxygen_bond_angstrom": 1.88, "share_of_its_oxygens_on_Si": 0.6, "share_of_its_oxygens_on_Hf": 0.5}}, "Si_O_Si_bridges": 42, "oxygens_on_one_Si": 12, "O_O_bonds": 0}, "structure_from_the_learned_potentials": {"cell_angstrom": [10.5, 10.5, 28.0], "elements": "O O Si O O O O O O Si Si O Si Si Si O O O Si O O O Si O O O Si Si O O Si O O O Si O Si O O Si O O O O O Si O Si O Si Si O O Si Si Si O O O O O Si O O O O Si Si O O O O Hf O O Hf Hf O O Hf O O O Hf O O O O O O O O O Hf O O O Hf Hf O O Hf O Hf O O Hf O Hf O Hf O O O Hf O Hf Hf O O O O O Hf Hf O Hf Hf Hf Hf O O O O O O Hf O O O O Hf O O O Na Na Na Ti Na O O O O O O Na Na Ti", "tags": "011110111000001011111011111000010110111000100010011000110110111011010101211221211111222112112222112221111222212121111222221121121111112211222222111111111111111", "positions_angstrom": [[4.499, 5.243, 7.969], [1.864, 2.408, 9.633], [5.201, 3.799, 13.095], [3.739, 7.386, 17.278], [1.358, 9.28, 10.981], [5.368, 9.921, 7.798], [6.389, 4.988, 12.838], [9.08, 0.324, 9.633], [10.01, 5.86, 10.656], [0.792, 3.009, 8.619], [7.914, 2.068, 6.345], [8.447, 5.785, 8.478], [2.76, 0.124, 5.604], [0.438, 2.083, 5.834], [8.758, 6.55, 9.905], [2.792, 8.955, 5.191], [10.408, 5.026, 13.185], [9.016, 8.123, 9.59], [0.339, 6.076, 12.064], [7.591, 6.502, 11.069], [9.056, 9.616, 11.876], [0.823, 3.657, 5.45], [2.889, 9.77, 11.037], [5.933, 1.285, 9.761], [8.816, 6.852, 15.115], [7.991, 2.356, 11.024], [1.367, 0.351, 15.261], [3.788, 9.513, 7.992], [1.086, 4.467, 7.9], [6.609, 2.054, 5.34], [2.963, 7.455, 6.022], [5.187, 6.193, 10.533], [4.731, 3.863, 5.714], [5.593, 2.67, 11.966], [4.827, 4.913, 9.539], [4.02, 1.155, 5.186], [2.79, 4.586, 11.647], [0.828, 10.147, 13.866], [3.758, 8.962, 12.093], [8.201, 5.135, 7.021], [9.337, 1.757, 5.592], [6.716, 5.608, 6.452], [0.094, 1.542, 11.418], [8.079, 3.522, 7.049], [2.84, 0.066, 7.224], [6.01, 0.874, 8.214], [6.117, 3.915, 9.702], [5.057, 2.26, 5.872], [9.622, 5.495, 6.251], [9.369, 1.739, 10.328], [6.408, 2.574, 10.584], [3.342, 8.028, 7.499], [1.396, 0.926, 5.144], [5.08, 5.308, 6.439], [1.671, 1.967, 11.182], [6.186, 6.351, 11.874], [7.493, 1.018, 7.535], [2.782, 0.841, 11.454], [3.938, 4.753, 12.75], [1.676, 6.366, 6.039], [3.487, 4.331, 10.196], [4.572, 8.66, 13.482], [9.845, 2.958, 9.369], [4.261, 6.503, 5.641], [3.598, 9.535, 9.59], [0.138, 7.528, 12.714], [0.707, 5.04, 6.388], [8.441, 9.47, 10.352], [0.707, 1.94, 7.416], [1.954, 3.269, 12.07], [5.08, 1.998, 7.485], [4.995, 3.044, 14.449], [9.227, 4.531, 21.317], [5.604, 9.818, 19.184], [7.311, 9.639, 17.278], [3.976, 1.944, 22.422], [7.476, 1.945, 22.424], [9.856, 9.24, 16.635], [5.725, 5.893, 22.797], [10.055, 5.367, 15.209], [2.246, 10.229, 19.036], [1.329, 6.554, 15.36], [9.12, 6.947, 18.262], [0.487, 9.321, 18.193], [0.472, 8.668, 21.041], [9.228, 3.089, 22.846], [3.975, 8.667, 21.038], [2.731, 1.146, 14.897], [3.955, 2.09, 17.182], [3.979, 5.945, 20.839], [6.528, 1.863, 16.11], [7.236, 4.655, 17.093], [7.47, 8.666, 21.039], [9.22, 9.78, 21.324], [7.473, 5.947, 20.839], [9.221, 0.645, 22.797], [2.243, 4.966, 19.134], [0.316, 5.811, 18.602], [5.723, 9.783, 21.327], [7.48, 3.417, 21.031], [2.224, 3.086, 22.84], [8.262, 8.796, 15.661], [5.894, 1.822, 18.852], [5.759, 3.317, 17.463], [9.246, 4.57, 19.273], [0.476, 5.948, 20.837], [5.728, 4.533, 21.316], [5.724, 0.648, 22.803], [0.472, 7.19, 22.427], [9.295, 9.953, 19.238], [3.974, 7.191, 22.427], [5.92, 7.005, 18.626], [9.22, 8.335, 22.851], [5.682, 4.552, 19.228], [4.684, 1.1, 15.383], [8.959, 3.565, 14.952], [7.604, 5.777, 18.684], [0.474, 1.944, 22.421], [2.223, 5.891, 22.793], [3.978, 3.415, 21.029], [2.224, 0.644, 22.794], [0.472, 0.696, 20.838], [1.771, 9.596, 16.29], [7.519, 0.494, 18.725], [7.47, 7.191, 22.428], [4.465, 10.161, 16.856], [8.689, 1.774, 15.781], [2.223, 9.778, 21.322], [5.56, 8.515, 17.361], [4.081, 5.812, 18.61], [0.311, 4.695, 16.959], [8.269, 0.076, 14.699], [8.654, 1.789, 17.772], [1.266, 7.537, 18.048], [3.981, 0.696, 20.84], [2.223, 8.334, 22.85], [4.095, 0.659, 18.638], [6.38, 7.913, 15.704], [7.471, 0.697, 20.84], [0.476, 3.416, 21.027], [5.721, 8.338, 22.856], [2.227, 4.53, 21.316], [9.224, 5.893, 22.795], [5.726, 3.091, 22.842], [6.89, 9.474, 10.505], [7.035, 10.391, 12.739], [8.606, 3.834, 12.75], [2.399, 3.608, 16.371], [2.394, 7.782, 16.011], [10.446, 2.462, 18.92], [4.329, 4.69, 17.032], [5.188, 10.074, 14.007], [0.253, 1.339, 15.883], [1.888, 5.897, 11.607], [5.714, 7.555, 12.845], [3.573, 8.025, 14.566], [6.655, 5.786, 15.23], [5.634, 8.144, 9.486], [0.242, 9.279, 12.43]]}, "structure_after_r2SCAN": {"cell_angstrom": [10.5, 10.5, 28.0], "elements": "O O Si O O O O O O Si Si O Si Si Si O O O Si O O O Si O O O Si Si O O Si O O O Si O Si O O Si O O O O O Si O Si O Si Si O O Si Si Si O O O O O Si O O O O Si Si O O O O Hf O O Hf Hf O O Hf O O O Hf O O O O O O O O O Hf O O O Hf Hf O O Hf O Hf O O Hf O Hf O Hf O O O Hf O Hf Hf O O O O O Hf Hf O Hf Hf Hf Hf O O O O O O Hf O O O O Hf O O O Na Na Na Ti Na O O O O O O Na Na Ti", "tags": "011110111000001011111011111000010110111000100010011000110110111011010101211221211111222112112222112221111222212121111222221121121111112211222222111111111111111", "positions_angstrom": [[4.499, 5.243, 7.969], [1.873, 2.463, 9.655], [5.408, 3.68, 13.083], [4.735, 6.71, 16.895], [1.434, 8.976, 11.283], [5.368, 9.921, 7.798], [6.61, 4.838, 12.73], [9.325, 0.357, 9.483], [10.282, 5.933, 10.596], [0.792, 3.009, 8.619], [7.914, 2.068, 6.345], [8.447, 5.785, 8.478], [2.76, 0.124, 5.604], [0.438, 2.083, 5.834], [8.984, 6.548, 9.834], [2.792, 8.955, 5.191], [10.52, 4.783, 13.059], [9.286, 8.092, 9.437], [0.424, 5.998, 12.116], [7.894, 6.424, 11.047], [9.38, 9.614, 11.667], [0.823, 3.657, 5.45], [2.863, 9.672, 11.093], [5.913, 1.188, 9.766], [9.558, 5.975, 15.405], [8.005, 2.268, 10.951], [2.12, -0.195, 15.329], [3.788, 9.513, 7.992], [1.086, 4.467, 7.9], [6.609, 2.054, 5.34], [2.963, 7.455, 6.022], [5.448, 6.103, 10.453], [4.731, 3.863, 5.714], [5.553, 2.622, 11.851], [4.905, 4.869, 9.51], [4.02, 1.155, 5.186], [2.947, 4.565, 11.788], [1.559, 9.804, 13.882], [4.043, 8.973, 11.957], [8.201, 5.135, 7.021], [9.337, 1.757, 5.592], [6.716, 5.608, 6.452], [0.094, 1.678, 11.439], [8.079, 3.522, 7.049], [2.84, 0.066, 7.224], [6.01, 0.874, 8.214], [6.143, 3.793, 9.582], [5.057, 2.26, 5.872], [9.622, 5.495, 6.251], [9.422, 1.745, 10.28], [6.428, 2.495, 10.529], [3.342, 8.028, 7.499], [1.396, 0.926, 5.144], [5.08, 5.308, 6.439], [1.699, 1.982, 11.198], [6.478, 6.183, 11.756], [7.493, 1.018, 7.535], [2.692, 0.751, 11.429], [4.114, 4.641, 12.894], [1.676, 6.366, 6.039], [3.588, 4.394, 10.294], [4.893, 8.487, 13.274], [9.844, 2.999, 9.343], [4.261, 6.503, 5.641], [3.469, 9.541, 9.571], [0.018, 7.352, 12.963], [0.707, 5.04, 6.388], [8.74, 9.46, 10.174], [0.707, 1.94, 7.416], [2.145, 3.2, 12.141], [5.08, 1.998, 7.485], [5.453, 2.803, 14.384], [10.274, 3.833, 21.083], [6.611, 9.111, 18.896], [8.306, 9.038, 16.88], [5.022, 1.247, 22.189], [8.522, 1.248, 22.191], [10.817, 8.281, 16.405], [6.771, 5.196, 22.564], [10.847, 4.595, 15.152], [3.266, 9.459, 18.853], [2.107, 5.85, 15.136], [10.284, 6.392, 18.342], [1.413, 8.583, 17.996], [1.518, 7.97, 20.807], [10.275, 2.391, 22.613], [5.022, 7.969, 20.804], [3.349, 0.802, 15.041], [4.93, 1.562, 17.141], [5.026, 5.248, 20.605], [7.356, 1.322, 15.628], [8.382, 3.954, 16.942], [8.516, 7.968, 20.806], [10.267, 9.082, 21.09], [8.52, 5.249, 20.605], [10.268, -0.052, 22.563], [3.342, 4.33, 18.852], [1.399, 5.114, 18.442], [6.77, 9.086, 21.093], [8.526, 2.719, 20.797], [3.271, 2.389, 22.607], [9.238, 7.986, 15.371], [6.864, 1.104, 18.693], [6.938, 2.632, 17.36], [10.284, 3.906, 19.041], [1.522, 5.25, 20.604], [6.775, 3.836, 21.082], [6.771, -0.049, 22.57], [1.519, 6.492, 22.193], [10.272, 9.353, 18.967], [5.02, 6.494, 22.193], [7.006, 6.395, 18.165], [10.266, 7.637, 22.618], [6.781, 3.951, 19.019], [5.365, 0.754, 15.27], [9.971, 2.716, 14.761], [8.707, 5.204, 18.476], [1.52, 1.246, 22.187], [3.27, 5.194, 22.56], [5.024, 2.718, 20.795], [3.27, -0.053, 22.56], [1.518, -0.001, 20.604], [2.643, 9.001, 16.219], [8.45, -0.261, 18.517], [8.517, 6.493, 22.194], [5.402, 9.64, 16.605], [9.485, 1.011, 15.56], [3.27, 9.081, 21.088], [6.472, 7.944, 16.96], [5.186, 5.198, 18.344], [1.279, 3.963, 16.805], [9.433, -0.735, 14.28], [9.232, 1.245, 17.511], [2.324, 6.828, 17.744], [5.028, -0.001, 20.606], [3.27, 7.636, 22.616], [5.054, -0.0, 18.454], [7.252, 7.399, 15.26], [8.518, -0.001, 20.607], [1.522, 2.719, 20.793], [6.767, 7.64, 22.622], [3.274, 3.833, 21.082], [10.271, 5.196, 22.562], [6.773, 2.393, 22.608], [7.19, 9.447, 10.334], [7.513, 9.631, 12.763], [8.92, 3.3, 12.868], [3.458, 3.151, 16.281], [3.138, 7.101, 15.867], [11.281, 1.82, 18.406], [5.556, 4.072, 16.821], [5.628, 9.814, 13.833], [0.947, 0.537, 16.159], [2.03, 5.878, 11.837], [6.034, 7.504, 12.554], [4.057, 7.655, 14.317], [7.19, 5.153, 15.362], [5.412, 8.392, 10.173], [0.28, 9.147, 12.757]]}, "run_times": ["melt and quench of 2 cells with the learned potential PET-MAD, 64 runs (159 atoms): 2,550 to 6,234 s each on 4 vCPUs (AMD EPYC, Intel Xeon).", "r²SCAN relaxation, 128 runs (159 atoms): 99 to 938 s each on 16 vCPUs (AMD EPYC, Intel Xeon).", "HSE06 single point, 4 runs (159 atoms): 542 to 815 s each on 16 vCPUs (AMD EPYC, Intel Xeon)."]}